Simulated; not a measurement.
{"formula": "PdH6C4O4", "space_group": "P2_1/m", "property": "orbital make-up of the electronic states", "method": {"name": "r²SCAN+rVV10, with Löwdin's projections of the states", "program": "our DFT code", "known_error": "In our tests on 61 crystals, our DFT code and VASP agreed within 0.05 eV on a centre and 1 point on a share nine times in ten, but another choice of orbitals often changes a share by 10 to 60% of itself, and typically moves a centre by 0.1 eV, or by 0.3 for an early metal's d and 0.7 for a metal's p."}, "notes": ["Our DFT code projects the states on free atoms' orbitals, made orthogonal by Löwdin's method, and our own script averages over energy, so counts and shares are approximate.", "A shell's centre is the mean energy of the middle 80% of its filled states, over all its element's atoms, and its marks are the means around their 10% and 90% points. Its count includes its share of the bonds, so a formally empty shell has one too.", "What a shell has below the lowest energy that is counted, as in the 2s bands of N, O and F, is left out, so its count can be short.", "Energies are from the valence-band top, and states are counted down to −12 eV. A shell may have gaps between its marks, so its centre is a mean and needn't be a level. Weight in a distant band can pull a mark far out, and the centre too.", "The shares of the highest filled and the lowest empty state are means over any states that are degenerate with them. Those within 0.3 eV can differ, since a flatter band nearby can outweigh that state.", "The rest of the states lies in shells that aren't named, such as most elements' outer s, or in no orbital, as between the atoms. Most metals' empty p shells aren't projected on, so their neighbours' counts and shares take in part of that weight."], "caution": "The crystal's structure or ground state is in some doubt; see the notes after the results.", "structure": {"cell": {"a": 7.353, "b": 5.775, "c": 7.705, "beta": 97.21}, "sites": [["Pd", "2a", 0, 0, 0], ["H", "2e", 0.3534, 0.25, 0.5805], ["H", "2e", 0.543, 0.25, 0.3552], ["H", "4f", 0.1707, 0.0954, 0.46], ["H", "4f", 0.3989, 0.5965, 0.8287], ["C", "2e", 0.1132, 0.25, 0.7005], ["C", "2e", 0.2057, 0.25, 0.5377], ["C", "2e", 0.3344, 0.25, 0.1377], ["C", "2e", 0.5327, 0.25, 0.2124], ["O", "4f", 0.0814, 0.0539, 0.7634], ["O", "4f", 0.2595, 0.0538, 0.1099]], "relaxed_in": "r²SCAN+rVV10", "starting_structure": "a measured one from the Crystallography Open Database"}, "values": {"filled_shells": {"Pd 4d": {"electrons_per_atom": 8.6, "centre_eV": -2.88, "lower_mark_eV": -6.6, "upper_mark_eV": -1.3}, "H 1s": {"electrons_per_atom": 0.6, "centre_eV": -6.41, "lower_mark_eV": -9.5, "upper_mark_eV": -5.0}, "C 2p": {"electrons_per_atom": 2.5, "centre_eV": -6.75, "lower_mark_eV": -8.8, "upper_mark_eV": -4.5}, "O 2p": {"electrons_per_atom": 4.6, "centre_eV": -5.76, "lower_mark_eV": -9.7, "upper_mark_eV": -2.9}}, "shares_within_0.3_eV_of_the_valence_band_top_percent": {"Pd 4d": 80, "O 2p": 13, "the rest": 6}, "shares_within_0.3_eV_of_the_conduction_band_bottom_percent": {"Pd 4d": 56, "O 2p": 31, "C 2p": 3, "H 1s": 1, "the rest": 9}, "shares_of_the_highest_filled_state_percent": {"Pd 4d": 80, "O 2p": 14, "H 1s": 1, "the rest": 5}, "shares_of_the_lowest_empty_state_percent": {"Pd 4d": 58, "O 2p": 29, "C 2p": 2, "H 1s": 1, "the rest": 9}}, "ground_state": {"method": "r²SCAN+rVV10", "program": "our DFT code", "energy_above_hull_meV_per_atom": 184, "magnetic_order": "none"}, "notes_on_the_results": {"notes": ["The remaining notes are on the crystal's structure and ground state.", "Its volume ends 6% smaller than in the measured structure from which it began. The calculation leaves out thermal and zero-point expansion.", "In our tests on compounds of Rh, Ir, Pd, Pt or Au with oxygen or a halogen, so narrow a gap in r²SCAN+rVV10 was typically 45 to 65% narrower than HSE06's, which may itself be too wide."]}, "run_times": {"this_property": ["Our DFT code, r²SCAN+rVV10 single point with density of states (30 atoms, 80 k-points, 640-point k-mesh for the density of states): 35 s on 16 vCPUs (AMD EPYC)."]}}